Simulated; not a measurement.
{"formula": "CsGdSe4", "space_group": "P4/nbm", "property": "Mössbauer parameters", "of": {"nucleus": "155Gd"}, "method": {"name": "r²SCAN+rVV10", "program": "dft", "known_error": "In our tests its isomer shifts missed 17 measured ones by 0.02 mm/s on average, of a range of 0.7."}, "notes": ["The parameters are for atoms at rest. Velocities are for the γ ray of 86.5 keV. The coupling is eQVzz, for the ground level's tabulated quadrupole moment Q of +1270 mb (Stone, IAEA, INDC(NDS)-0833, 2021).", "The isomer shift is against a source in SmPd₃, from the density at the nucleus by a straight line that is fitted to the measured shifts of 17 sites. Thirteen of those sites are in closely related silicides, and none is in an oxide. In our tests on three metals, Vzz was 0.4 to 1.6 times the measured one.", "Spin–orbit coupling is left out, which can move the gradients at and beside Gd. In our tests it moved some heavy elements' by next to nothing, and Bi's in Bi₂Se₃ by over half.", "The gradients are those of the magnetic state, whose order, uneven filling of the orbitals or slight distortion can give a site a gradient or an asymmetry that the structure's symmetry forbids.", "The remaining notes are on the crystal's structure and ground state.", "r²SCAN+rVV10 can choose the wrong magnetic order, or give one to a crystal that really has none."], "caution": "The crystal's structure or ground state is in some doubt; see the notes after the results.", "values": {"sites": {"Gd": {"isomer_shift_mm_per_s": 0.58, "quadrupole_coupling_mm_per_s": 1.44, "Vzz_1e21_V_per_m2": 3.26, "asymmetry": 0, "Vzz_axis": "along c"}}}, "structure": {"origin_choice": 2, "cell": {"a": 6.299, "c": 8.935}, "sites": [["Cs", "2a", 0.25, 0.25, 0], ["Gd", "2b", 0.25, 0.25, 0.5], ["Se", "8m", 0.1153, 0.8847, 0.3073]], "relaxed_in": "r²SCAN+rVV10", "starting_structure": "a calculated one, made by putting other elements into a structure from the Materials Project or the Crystallography Open Database and relaxing it with the learned potential PET-OMat"}, "ground_state": {"method": "r²SCAN+rVV10", "program": "dft", "energy_above_hull_meV_per_atom": 0, "magnetic_order": "antiferromagnetic"}, "notes_on_the_results": {"notes": ["No hyperfine field is given, since in our tests at Eu and Gd its contact part was 3 to 8 times the whole measured field.", "The remaining notes are on the crystal's structure and ground state.", "At its size, the gap in r²SCAN+rVV10 is typically 20 to 40% too narrow, by our tests, and can be under half the real one."]}, "run_times": {"this_property": ["r²SCAN+rVV10 single point with electric field gradients (12 atoms, 108 k-points, spin-polarised): 6.5 min on 4 vCPUs (Intel Xeon)."]}}